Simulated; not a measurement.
{"formula": "Sc3RhGa2", "space_group": "P4/mmm", "property": "orbital make-up of the electronic states", "method": {"name": "r²SCAN, with Löwdin's projections of the states", "program": "our DFT code", "known_error": "In our tests on 61 crystals, our DFT code and VASP agreed within 0.05 eV on a centre and 1 point on a share nine times in ten, but another choice of orbitals often changes a share by 10 to 60% of itself, and typically moves a centre by 0.1 eV, or by 0.3 for an early metal's d and 0.7 for a metal's p."}, "notes": ["Our DFT code projects the states on free atoms' orbitals, made orthogonal by Löwdin's method, and our own script averages over energy, so counts and shares are approximate.", "A shell's centre is the mean energy of the middle 80% of its filled states, over all its element's atoms, and its marks are the means around their 10% and 90% points. Its count includes its share of the bonds, so a formally empty shell has one too.", "Energies are from the Fermi level, and states are counted down to −12 eV, or −17 for Sc 3d, Ga 4s and Ga 4p. A shell may have gaps between its marks, so its centre is a mean and needn't be a level. Weight in a distant band can pull a mark far out, and the centre too.", "Densities of states are of both spins, and are converged to about 5%, except beside narrow peaks and in dips. Those at the Fermi level are averaged over about 0.1 eV, so beside a steep edge they take in its tail.", "The rest of the states lies in shells that aren't named, such as most elements' outer s, or in no orbital, as between the atoms. Most metals' empty p shells aren't projected on, so their neighbours' counts and shares take in part of that weight.", "The d shell of Sc is wide enough to take in part of the neighbours' states, so its weight in the filled states and at the Fermi level can be too high."], "structure": {"cell": {"a": 3.31, "c": 9.831}, "sites": [["Sc", "1a", 0, 0, 0], ["Sc", "2g", 0, 0, 0.3436], ["Rh", "1d", 0.5, 0.5, 0.5], ["Ga", "2h", 0.5, 0.5, 0.1729]], "relaxed_in": "r²SCAN", "starting_structure": "a calculated one from the Alexandria database"}, "values": {"filled_shells": {"Sc 3d": {"electrons_per_atom": 1.9, "centre_eV": -2.16, "lower_mark_eV": -5.2, "upper_mark_eV": -0.3}, "Rh 4d": {"electrons_per_atom": 8.4, "centre_eV": -2.89, "lower_mark_eV": -3.9, "upper_mark_eV": -1.7}, "Ga 4s": {"electrons_per_atom": 1.2, "centre_eV": -6.7, "lower_mark_eV": -8.4, "upper_mark_eV": -3.4}, "Ga 4p": {"electrons_per_atom": 2.4, "centre_eV": -2.6, "lower_mark_eV": -6.0, "upper_mark_eV": -0.8}}, "states_at_the_fermi_level_per_eV_per_atom": 0.45, "mean_states_per_eV_per_atom_in_ranges_from_the_fermi_level": {"−1.5 to 0 eV": 0.49, "−0.3 to 0 eV": 0.5, "0 to 0.3 eV": 0.43, "0 to 1.5 eV": 0.9}, "shares_at_the_fermi_level_percent": {"Sc 3d": 51, "Rh 4d": 22, "Ga 4p": 14, "Ga 4s": 3, "the rest": 10}, "states_at_the_fermi_level_per_eV_per_atom_of_its_element": {"Sc 3d": 0.46, "Rh 4d": 0.6, "Ga 4s": 0.034, "Ga 4p": 0.2}}, "ground_state": {"method": "r²SCAN", "program": "our DFT code", "energy_above_hull_meV_per_atom": 27, "magnetic_order": "none"}, "notes_on_the_results": {"notes": ["Within 1.5 eV of the Fermi level the density of states, per eV and atom and averaged over about 0.1 eV, is highest (1.58) at +1.10 eV. Within 1.5 eV of the Fermi level it is lowest (0.36) at −0.65 eV."]}, "run_times": {"this_property": ["Our DFT code, r²SCAN single point with density of states (6 atoms, 484 k-points, 2,800-point k-mesh for the density of states): 31 s on 4 vCPUs (AMD EPYC)."]}}